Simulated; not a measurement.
{"material": "amorphous SiO₂/largely crystalline HfO₂ with an oxide layer of 50% Na and 50% Tc, at 10.9×10¹⁴ cations/cm²", "family": "thinner and thicker dipole layers between amorphous silica and largely crystalline hafnia", "design": {"dopant": "Na", "codopant": "Tc", "share": 50, "cations": 12}, "added_cations_1e14_per_cm2": {"Na": 5.44, "Tc": 5.44}, "method": "Learned potentials made this structure. NEP89 quenched the two films, and PET-MAD relaxed them, and then, with every mass set to 25 u, melted the middle of the stack at 5000 K, held it at 3200 K for 4.5 ps, cooled it to 1400 K in 9 ps and then to 100 K, and relaxed it. r²SCAN at 500 eV (PAW, Γ point, dipole correction) then relaxed it for up to 12 steps, towards 0.12 eV/Å. Atoms tagged 0 stayed where the potentials put them, and those tagged 2 moved as one body. The undoped stacks' and crystalline oxides' values were calculated beforehand in the DFT code, with the same PAW files. A threshold shift is the vacuum step of a blank, which is the same stack with a layer of HfO₂, less this stack's. In trials with Tc alone, at eight cations a cell, no chain of bonds joined the silica to the hafnia in 8 of 11 cells. The shift of such a cell is that of two separate faces with the oxide between them, and not of a bonded gate stack. The blank's layer has as many cations as this one. What HSE06 adds to the blank is taken from a blank with eight. No cell was tested for whether bonds still join the silica to the hafnia.", "check_against_measurements": "At this dose the method failed its check. With La, Al and Y, mean shifts from the blank were 0.37 V off, where predicting no shift gives 0.29, though the three came out in the measured order. From the stack with no layer, which wasn't the check's zero, they were 0.20 V off. The measured values were interpolated or scaled from other doses, and the other elements and quantities are unchecked at this one. No measured shift was compared for Na. No measured shift was compared for Tc.", "limits": "There is no silicon channel, gate metal or fixed charge, and the layer was put at the interface by hand. The potentials have no explicit long-range electrostatics. PET-MAD's energies favour large dipoles more than r²SCAN's do, so it probably exaggerates differences between layers. The slab's free faces can set its gap. The melt's height is fixed by an assumed volume for each oxide, which the added thickness mostly repeats.", "note": "This is one small glass. Its step scatters from glass to glass by 0.6 to 1.2 V, depending on the layer, so only the mean of many is a prediction. A state's shares are as the DFT code divides it among the atoms, and another division would give other shares.", "zero_of_the_shifts": "The blank only adds HfO₂ to HfO₂, which should shift nothing, yet its vacuum step lies 0.41 ± 0.05 V from that of the stack with no layer, for an unknown cause. So the zero of these shifts is unsure by about that much, and those from the blank were mostly more negative than the measured ones.", "left_out_of_the_mean_because": "the gap was under 0.2 eV", "r2SCAN": {"vacuum_step_hafnia_less_silica_eV": 1.231, "slab_gap_eV": 0.186, "highest_filled_state_shares": {"O": 0.95, "Si": 0.0, "Hf": 0.05, "Na": 0.0, "Tc": 0.0}, "lowest_empty_state_shares": {"O": 0.52, "Si": 0.0, "Hf": 0.0, "Na": 0.0, "Tc": 0.48}, "threshold_shift_V": -2.373, "largest_force_left_eV_per_angstrom": 0.502, "dopants": {"Na": {"effective_coordination_number": 4.31, "oxygen_bond_angstrom": 2.352, "share_of_its_oxygens_on_Si": 0.41, "share_of_its_oxygens_on_Hf": 0.14}, "Tc": {"effective_coordination_number": 3.89, "oxygen_bond_angstrom": 1.716, "share_of_its_oxygens_on_Si": 0.04, "share_of_its_oxygens_on_Hf": 0.22}}, "Si_O_Si_bridges": 47, "oxygens_on_one_Si": 3, "O_O_bonds": 0}, "structure_from_the_learned_potentials": {"cell_angstrom": [10.5, 10.5, 32.0], "elements": "O O O O O O Si O Si Si Si O O O O O Si Si Si O O O O O O Si Si Si O O O Si O O O O Si O O O O Si O O O O Si Si O O Si Si O O Si O O O O O Si Si Si Si O O O Si O O O Si O O Hf O O Hf O Hf O O O Hf O Hf O O O O Hf O Hf Hf Hf Hf O O O O O O Hf O O O Hf O Hf O O O O Hf O O Hf Hf O O O Hf O O Hf O Hf O O O Hf Hf O O O Hf Hf O O O O Hf O O Na O O Tc Tc Tc O Na O Na O O O O Tc Tc O O Tc O O O Na O O O O O Na O O O Na O O O", "tags": "101110011011010001010010011000100001011110010000100011110011111001010101211122122221221112212111211211222111121122221212211221122111221221112221111111111111111111111111111111111111", "positions_angstrom": [[7.848, 2.56, 9.87], [5.072, 6.774, 6.389], [5.753, 6.202, 9.94], [9.212, 3.142, 12.101], [1.696, 10.257, 12.332], [7.881, 7.636, 6.052], [1.552, 8.604, 6.394], [8.603, 8.41, 11.397], [4.465, 5.217, 9.61], [4.148, 9.952, 6.226], [8.33, 9.938, 11.327], [4.877, 3.721, 9.962], [2.979, 3.093, 6.296], [5.34, 1.253, 10.799], [3.766, 5.393, 8.118], [9.77, 1.144, 8.483], [4.413, 2.364, 6.527], [5.642, 10.301, 11.479], [8.202, 1.289, 8.887], [1.16, 1.964, 11.189], [1.189, 4.68, 7.878], [5.832, 3.13, 6.219], [0.668, 5.397, 15.136], [2.469, 7.542, 7.258], [9.342, 5.638, 5.33], [2.726, 7.125, 10.051], [2.981, 9.738, 11.478], [9.357, 4.074, 5.777], [6.7, 7.83, 8.243], [0.802, 9.751, 7.258], [1.233, 6.859, 9.492], [0.252, 5.694, 8.739], [4.373, 0.968, 5.679], [9.897, 6.681, 7.738], [2.63, 5.498, 5.796], [5.789, 8.969, 10.522], [3.447, 0.871, 8.681], [7.039, 10.424, 12.253], [0.598, 10.065, 9.99], [8.14, 4.983, 11.201], [2.567, 8.187, 11.266], [7.42, 2.819, 6.499], [1.883, 1.278, 8.497], [7.919, 3.034, 18.228], [0.444, 3.66, 5.689], [4.423, 2.023, 8.116], [1.805, 4.212, 6.421], [0.62, 0.262, 8.497], [4.316, 9.946, 12.4], [3.784, 10.035, 7.819], [9.432, 7.019, 6.198], [6.34, 7.835, 6.666], [3.292, 0.109, 10.154], [10.18, 4.884, 9.965], [5.597, 7.767, 9.463], [3.292, 5.716, 10.62], [8.34, 2.939, 5.091], [7.462, 1.465, 7.432], [6.338, 3.215, 12.04], [3.529, 2.88, 12.051], [4.957, 2.768, 11.276], [9.91, 4.62, 11.577], [1.846, 2.946, 12.353], [3.541, 6.37, 6.844], [8.438, 3.956, 7.175], [7.928, 10.476, 9.795], [2.795, 9.296, 5.521], [7.779, 3.417, 11.268], [5.598, 9.187, 6.101], [9.586, 0.355, 11.945], [0.24, 7.899, 5.655], [0.58, 0.49, 11.364], [7.759, 3.074, 24.891], [0.809, 6.615, 21.228], [2.244, 6.576, 22.756], [6.31, 3.867, 15.243], [7.758, 10.075, 24.891], [3.92, 1.32, 25.388], [3.658, 4.813, 23.226], [1.254, 6.569, 26.483], [7.802, 1.322, 26.848], [10.286, 6.571, 25.089], [10.286, 3.071, 25.091], [7.469, 3.07, 22.746], [2.549, 4.82, 26.859], [1.255, 3.069, 26.484], [8.854, 6.625, 21.271], [3.613, 10.047, 21.288], [8.917, 1.286, 23.207], [7.802, 4.822, 26.846], [6.509, 3.069, 26.478], [3.67, 8.322, 23.229], [9.172, 4.82, 25.375], [2.214, 3.076, 22.766], [4.906, 4.851, 21.58], [7.485, 10.072, 22.733], [0.108, 1.32, 26.904], [1.125, 4.846, 23.002], [6.774, 10.346, 17.295], [5.362, 1.319, 26.909], [6.386, 4.831, 23.028], [6.09, 10.101, 21.131], [1.255, 10.069, 26.484], [0.108, 4.821, 26.905], [2.508, 6.573, 24.902], [8.802, 3.054, 21.266], [10.149, 4.847, 21.548], [8.915, 4.831, 23.203], [4.88, 1.307, 21.573], [10.285, 10.069, 25.092], [1.139, 1.3, 23.023], [3.66, 1.327, 23.228], [5.033, 10.07, 25.096], [6.509, 6.569, 26.477], [2.549, 1.323, 26.86], [5.362, 8.319, 26.909], [4.891, 8.313, 21.543], [9.172, 1.32, 25.376], [0.77, 3.067, 21.306], [2.507, 3.074, 24.9], [7.76, 6.574, 24.89], [7.484, 6.568, 22.734], [1.124, 8.317, 23.084], [2.55, 8.322, 26.857], [3.921, 8.319, 25.386], [8.905, 8.346, 23.25], [10.164, 8.311, 21.668], [5.362, 4.82, 26.908], [7.801, 8.321, 26.845], [9.953, 1.533, 19.322], [2.247, 10.061, 22.756], [10.17, 1.314, 21.573], [0.108, 8.318, 26.906], [5.033, 3.07, 25.096], [4.121, 8.628, 16.635], [6.509, 10.068, 26.478], [9.173, 8.32, 25.375], [0.792, 10.032, 21.245], [6.377, 1.292, 23.005], [6.371, 8.34, 22.969], [5.033, 6.569, 25.094], [3.92, 4.819, 25.387], [2.507, 10.076, 24.901], [3.537, 3.063, 21.251], [1.92, 3.577, 15.815], [8.064, 1.024, 15.116], [5.429, 6.143, 16.869], [6.74, 0.039, 15.587], [5.366, 5.25, 15.236], [10.175, 6.504, 14.326], [2.837, 6.658, 17.985], [0.18, 7.89, 11.349], [8.812, 10.026, 21.2], [9.772, 1.949, 14.03], [6.069, 6.555, 21.225], [3.603, 6.597, 21.297], [10.331, 3.015, 16.96], [4.101, 3.189, 17.116], [3.844, 3.108, 18.804], [9.583, 3.034, 18.5], [5.919, 6.25, 13.984], [1.024, 4.32, 12.058], [4.331, 7.372, 17.733], [2.157, 3.052, 18.887], [6.876, 9.008, 14.877], [5.258, 0.765, 15.097], [7.468, 0.229, 19.38], [3.974, 7.791, 9.193], [10.038, 4.503, 19.305], [0.401, 8.029, 14.282], [8.688, 6.582, 15.115], [4.918, 8.049, 19.199], [7.282, 6.805, 12.123], [4.561, 4.607, 19.377], [4.623, 1.633, 19.334], [1.63, 2.388, 13.829], [3.228, 0.791, 14.186], [6.019, 3.068, 21.279], [3.752, 4.866, 14.881], [9.872, 6.02, 12.598]]}, "structure_after_r2SCAN": {"cell_angstrom": [10.5, 10.5, 32.0], "elements": "O O O O O O Si O Si Si Si O O O O O Si Si Si O O O O O O Si Si Si O O O Si O O O O Si O O O O Si O O O O Si Si O O Si Si O O Si O O O O O Si Si Si Si O O O Si O O O Si O O Hf O O Hf O Hf O O O Hf O Hf O O O O Hf O Hf Hf Hf Hf O O O O O O Hf O O O Hf O Hf O O O O Hf O O Hf Hf O O O Hf O O Hf O Hf O O O Hf Hf O O O Hf Hf O O O O Hf O O Na O O Tc Tc Tc O Na O Na O O O O Tc Tc O O Tc O O O Na O O O O O Na O O O Na O O O", "tags": "101110011011010001010010011000100001011110010000100011110011111001010101211122122221221112212111211211222111121122221212211221122111221221112221111111111111111111111111111111111111", "positions_angstrom": [[7.866, 2.559, 9.86], [5.072, 6.774, 6.389], [5.766, 6.184, 9.92], [9.219, 3.127, 12.107], [1.655, 10.214, 12.306], [7.881, 7.636, 6.052], [1.552, 8.604, 6.394], [8.667, 8.418, 11.332], [4.472, 5.213, 9.607], [4.148, 9.952, 6.226], [8.346, 9.934, 11.269], [4.896, 3.716, 9.925], [2.979, 3.093, 6.296], [5.369, 1.229, 10.72], [3.766, 5.393, 8.118], [9.77, 1.144, 8.483], [4.413, 2.364, 6.527], [5.645, 10.289, 11.446], [8.202, 1.289, 8.887], [1.172, 1.936, 11.125], [1.189, 4.68, 7.878], [5.832, 3.13, 6.219], [0.961, 5.498, 15.015], [2.469, 7.542, 7.258], [9.342, 5.638, 5.33], [2.742, 7.129, 10.056], [2.985, 9.756, 11.5], [9.357, 4.074, 5.777], [6.7, 7.83, 8.243], [0.802, 9.751, 7.258], [1.251, 6.852, 9.49], [0.252, 5.694, 8.739], [4.373, 0.968, 5.679], [9.897, 6.681, 7.738], [2.63, 5.498, 5.796], [5.801, 8.943, 10.517], [3.447, 0.871, 8.681], [7.059, 10.428, 12.19], [0.598, 10.039, 9.962], [8.145, 4.969, 11.192], [2.611, 8.189, 11.268], [7.42, 2.819, 6.499], [1.883, 1.278, 8.497], [7.498, 2.655, 17.662], [0.444, 3.66, 5.689], [4.423, 2.023, 8.116], [1.805, 4.212, 6.421], [0.62, 0.262, 8.497], [4.334, 9.976, 12.385], [3.784, 10.035, 7.819], [9.432, 7.019, 6.198], [6.34, 7.835, 6.666], [3.287, 0.111, 10.153], [10.18, 4.893, 9.966], [5.604, 7.746, 9.464], [3.311, 5.719, 10.622], [8.34, 2.939, 5.091], [7.462, 1.465, 7.432], [6.341, 3.171, 12.002], [3.54, 2.821, 11.972], [4.973, 2.735, 11.216], [9.924, 4.59, 11.581], [1.857, 2.895, 12.305], [3.541, 6.37, 6.844], [8.438, 3.956, 7.175], [7.909, 10.457, 9.744], [2.795, 9.296, 5.521], [7.796, 3.404, 11.27], [5.598, 9.187, 6.101], [9.574, 0.381, 11.873], [0.24, 7.899, 5.655], [0.583, 0.473, 11.333], [7.626, 2.747, 24.036], [0.703, 6.283, 20.362], [2.119, 6.249, 21.906], [6.217, 3.528, 14.914], [7.625, 9.748, 24.037], [3.787, 0.994, 24.533], [3.529, 4.466, 22.341], [1.121, 6.242, 25.628], [7.669, 0.996, 25.993], [10.153, 6.244, 24.234], [10.152, 2.744, 24.236], [7.353, 2.744, 21.879], [2.416, 4.493, 26.004], [1.122, 2.742, 25.629], [8.743, 6.304, 20.433], [3.499, 9.716, 20.467], [8.785, 0.985, 22.335], [7.669, 4.495, 25.992], [6.376, 2.742, 25.623], [3.524, 7.989, 22.387], [9.039, 4.494, 24.521], [2.087, 2.752, 21.908], [4.8, 4.539, 20.737], [7.372, 9.746, 21.908], [-0.025, 0.993, 26.049], [0.998, 4.52, 22.154], [6.928, 9.208, 16.699], [5.229, 0.992, 26.054], [6.262, 4.511, 22.162], [5.98, 9.771, 20.305], [1.122, 9.742, 25.629], [-0.025, 4.494, 26.05], [2.375, 6.246, 24.047], [8.658, 2.704, 20.321], [10.035, 4.544, 20.714], [8.78, 4.473, 22.324], [4.768, 0.966, 20.755], [10.152, 9.743, 24.238], [1.006, 0.98, 22.172], [3.522, 1.029, 22.36], [4.9, 9.743, 24.241], [6.376, 6.242, 25.622], [2.416, 0.996, 26.006], [5.228, 7.992, 26.054], [4.77, 7.999, 20.768], [9.039, 0.993, 24.521], [0.644, 2.745, 20.439], [2.374, 2.748, 24.046], [7.626, 6.247, 24.036], [7.367, 6.251, 21.889], [0.99, 7.99, 22.224], [2.417, 7.995, 26.003], [3.788, 7.993, 24.532], [8.776, 8.022, 22.388], [10.049, 7.987, 20.818], [5.229, 4.493, 26.054], [7.668, 7.994, 25.991], [9.72, 1.176, 18.487], [2.113, 9.737, 21.916], [10.058, 0.97, 20.733], [-0.026, 7.992, 26.051], [4.9, 2.743, 24.241], [3.746, 8.331, 15.894], [6.376, 9.742, 25.623], [9.04, 7.993, 24.521], [0.691, 9.712, 20.379], [6.252, 0.971, 22.168], [6.245, 8.016, 22.158], [4.9, 6.242, 24.24], [3.787, 4.492, 24.533], [2.374, 9.749, 24.047], [3.394, 2.726, 20.325], [1.571, 3.396, 15.776], [8.456, 0.062, 14.832], [5.169, 5.881, 16.318], [6.987, -0.777, 15.073], [5.236, 4.868, 14.771], [10.19, 6.43, 14.377], [2.558, 6.473, 17.462], [0.229, 7.889, 11.423], [8.709, 9.702, 20.372], [9.753, 1.789, 14.077], [5.954, 6.251, 20.363], [3.49, 6.282, 20.441], [9.816, 2.758, 16.251], [3.926, 2.732, 16.353], [3.644, 2.733, 18.079], [9.169, 2.721, 17.863], [5.862, 5.852, 13.553], [1.049, 4.283, 12.01], [4.022, 7.163, 17.07], [1.941, 2.752, 18.043], [6.913, 8.332, 14.077], [5.656, 0.267, 14.798], [7.407, -0.206, 18.608], [3.986, 7.777, 9.175], [9.727, 4.24, 18.502], [0.135, 8.057, 14.332], [8.799, 6.206, 15.298], [4.705, 7.897, 18.432], [7.38, 6.86, 12.172], [4.37, 4.263, 18.529], [4.395, 1.222, 18.531], [1.639, 2.317, 13.76], [3.617, 1.271, 14.52], [5.887, 2.739, 20.426], [3.672, 4.462, 14.307], [9.881, 5.96, 12.639]]}, "run_times": ["melt and quench of 2 cells with the learned potential PET-MAD, 64 runs (180 atoms): 3,535 to 6,091 s each on 4 vCPUs (AMD EPYC).", "r²SCAN relaxation, 128 runs (180 atoms): 208 to 1,401 s each on 16 vCPUs (AMD EPYC, Intel Xeon).", "HSE06 single point (180 atoms): 2,008 s on 16 vCPUs (AMD EPYC)."]}